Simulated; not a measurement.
{"formula": "Hf2MnIr", "space_group": "P4/mmm", "property": "optical response and colour of a metal", "method": {"name": "r²SCAN", "program": "dft", "known_error": "In our tests on 21 metals, its reflectance near 633 nm missed the measured one by 4 percentage points in the median, but by 19 to 28 in copper, TiN and AuAl₂, and in an earlier test by 38 in VN."}, "notes": ["The spectrum is that of independent particles, without local fields or spin–orbit coupling. The free electrons' damping isn't calculated, but taken as 0.1 eV. The transitions between bands are smeared by 0.1 eV, and their lifetimes, which would smooth peaks and dips, are left out.", "A reflectance is a flat surface's at normal incidence, and the colour is that of its mirror reflection in daylight. They and ε are means over polarisations. The film is free-standing and has that mean ε, and the sunlight is AM1.5G. The sphere is far smaller than the wavelength, and a value for a range is a mean over photon energy.", "The lowest plasmon is taken as the first energy at which ε₁ rises through zero with an ε₂ under 2, or under 5 if that zero is sharp. The strongest peak of energy loss can lie far higher. Over 8 eV ε₁ often grazes zero, so the plasmon can be many eV wide, and another zero could have counted. Its energy hasn't been tested against measurement."], "caution": "The crystal's structure or ground state is in some doubt; see the notes after the results.", "values": {"unscreened_plasma_energy_of_free_electrons_eV": 4.46, "least_unscreened_plasma_energy_over_polarisations_eV": 3.72, "polarisation_of_plasmon_and_onset": "along c", "lowest_plasmon_eV": 16.2, "interband_onset_eV": null, "reflectance_percent": {"450 nm": 53, "550 nm": 52, "633 nm": 52, "650 nm": 51}, "permittivity_at_633_nm": {"ε1": 15, "ε2": 25}, "interband_ε2": {"0.5 eV": 17, "0.75 eV": 14, "1 eV": 16, "1.25 eV": 17, "1.5 eV": 16, "2 eV": 25, "3 eV": 22, "5 eV": 11}, "colour_CIELAB": {"L*": 78, "a*": 0, "b*": 0, "C*": 1}, "sunlight_absorbed_by_an_opaque_piece_percent": 47, "daylight_through_a_10_nm_film_percent": 17, "width_of_hyperbolic_range_eV": 0.0, "absorption_of_a_small_sphere_in_water_um2_per_um3": {"400 to 700 nm": 9.2, "700 to 1350 nm": 4.6}, "mean_interband_ε2_from_800_to_2500_nm": 16}, "structure": {"cell": {"a": 4.506, "c": 3.251}, "sites": [["Hf", "2e", 0, 0.5, 0.5], ["Mn", "1a", 0, 0, 0], ["Ir", "1c", 0.5, 0.5, 0]], "relaxed_in": "r²SCAN", "starting_structure": "a calculated one from the Open Quantum Materials Database"}, "ground_state": {"method": "r²SCAN", "program": "dft", "energy_above_hull_meV_per_atom": 66, "magnetic_order": "none"}, "notes_on_the_results": {"notes": ["The free electrons' plasma energy is 4.46 eV (3.7 across c and 5.7 along c). The plasmon is given for light polarised along c, where the crystal conducts best. That polarisation's ε₁ first rises through zero at 1.31 eV, but with an ε₂ of 16 that is too damped to count as a plasmon. The lowest zero that is sharp, or has little loss, is the plasmon at 16.20 eV.", "Up to 8 eV, the mean ε₂ of the transitions between bands has local peaks of 26 at 2.1 eV and 15 at 5.8 eV. For light polarised along c, the ε₂ of the transitions between bands is already over 1 at 0.3 eV, the lowest energy that is looked at, so no onset is given. A clear window, in which it stays under 1 just above the plasmon, is looked for only where the plasmon lies under 5 eV.", "At 633 nm, depending on the polarisation, it reflects 55% across c and 47% along c, a contrast of 8 points.", "The absorption of a small sphere of it in water has no strong, clear peak between 0.5 and 5 eV, but rises to 41 μm² per μm³ by 5 eV. The sphere's plasmon needs ε₁ near −3.5 and a small ε₂.", "From 0.67 eV to 1.31 eV, ε₁ is negative for one polarisation and positive for another, and that is the widest of several such stretches. But to count as hyperbolic it has to be larger in size than ε₂ in both, and no such range is 0.05 eV wide. Within that stretch it comes nearest at 0.94 eV, where ε is 14 + 17i across c and −15 + 19i along c.", "The remaining notes are on the crystal's structure and ground state.", "Another structure of this formula, one from the Materials Project in space group Fm-3m, lies 27 meV per atom below the crystal."]}, "run_times": {"this_property": ["r²SCAN single point with independent-particle optics (4 atoms, 882 k-points, 441-point k-mesh for the optics, 85 bands, k·p interpolation between the k-points): 60 s on 4 vCPUs (Intel Xeon)."]}}